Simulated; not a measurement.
{"material": "amorphous SiO₂/largely crystalline HfO₂ with an oxide layer of 50% Ca and 50% La", "family": "dipole layers between amorphous silica and largely crystalline hafnia", "design": {"dopant": "Ca", "codopant": "La", "share": 50}, "added_cations_1e14_per_cm2": {"Ca": 3.63, "La": 3.63}, "method": "Learned potentials made this structure. NEP89 quenched the two films, and PET-MAD relaxed them, and then, with every mass set to 25 u, melted the middle of the stack at 5000 K, held it at 3200 K for 4.5 ps, cooled it to 1400 K in 9 ps and then to 100 K, and relaxed it. r²SCAN at 500 eV (PAW, Γ point, dipole correction) then relaxed it for up to 12 steps, towards 0.12 eV/Å. Atoms tagged 0 stayed where the potentials put them, and those tagged 2 moved as one body. The undoped stacks' and crystalline oxides' values were calculated beforehand in the DFT code, with the same PAW files. A threshold shift is the vacuum step of a blank, which is the same stack with a layer of HfO₂, less this stack's.", "check_against_measurements": "This method missed its check: for six elements, differences between mean shifts were 0.32 V off, where 0.25 was allowed and predicting no change gives 0.44. That supports a large change's direction, and not its size. The other quantities are unchecked. No measured shift was compared for Ca.", "limits": "There is no silicon channel, gate metal or fixed charge, and the layer was put at the interface by hand. The potentials have no explicit long-range electrostatics. PET-MAD's energies favour large dipoles more than r²SCAN's do, so it probably exaggerates differences between layers. The slab's free faces can set its gap. The melt's height is fixed by an assumed volume for each oxide, which the added thickness mostly repeats.", "note": "This is one small glass. Its step scatters from glass to glass by 0.6 to 1.2 V, depending on the layer, so only the mean of many is a prediction. A state's shares are as the DFT code divides it among the atoms, and another division would give other shares.", "zero_of_the_shifts": "The blank only adds HfO₂ to HfO₂, which should shift nothing, yet its vacuum step lies 0.26 ± 0.05 V from that of the stack with no layer, for an unknown cause. So the zero of these shifts is unsure by about that much, and those from the blank were mostly more negative than the measured ones.", "threshold_shift_of_all_cells_V": {"mean": -0.722, "standard_error": 0.076, "cells": 127, "mean_from_the_stack_with_no_layer": -0.454}, "r2SCAN": {"vacuum_step_hafnia_less_silica_eV": -0.303, "slab_gap_eV": 4.054, "highest_filled_state_shares": {"Si": 0.0, "O": 0.95, "Hf": 0.04, "La": 0.0, "Ca": 0.0}, "lowest_empty_state_shares": {"Si": 0.05, "O": 0.48, "Hf": 0.13, "La": 0.3, "Ca": 0.05}, "threshold_shift_V": -1.779, "largest_force_left_eV_per_angstrom": 0.104, "dopants": {"Ca": {"effective_coordination_number": 4.87, "oxygen_bond_angstrom": 2.384, "share_of_its_oxygens_on_Si": 0.71, "share_of_its_oxygens_on_Hf": 0.53}, "La": {"effective_coordination_number": 5.67, "oxygen_bond_angstrom": 2.451, "share_of_its_oxygens_on_Si": 0.35, "share_of_its_oxygens_on_Hf": 0.78}}, "Si_O_Si_bridges": 40, "oxygens_on_one_Si": 15, "O_O_bonds": 0}, "structure_from_the_learned_potentials": {"cell_angstrom": [10.5, 10.5, 29.0], "elements": "Si Si Si O O Si O Si O O O O O Si O Si O Si O O O Si O O Si O O O O O Si Si Si O Si Si O Si O O O O Si O Si O O O O O Si Si O O O Si Si O O O Si O O Si O O O O O O O O Hf O O O Hf O O O O O O O O O O O Hf Hf O O O O Hf O Hf Hf Hf Hf Hf O O O O Hf O Hf O Hf Hf O O O O Hf O O Hf O Hf Hf Hf O O Hf Hf O Hf Hf O O O O Hf O O O O O O O O O O La O La O O O O O Ca O Ca La O Ca Ca O La", "tags": "100000100111101010100010000011111100110000011010001111111110111101101000122212212212222111111221112121211212122211211122211221112212212111221221111111111111111111", "positions_angstrom": [[4.049, 6.759, 11.852], [4.351, 6.326, 8.793], [2.448, 8.462, 7.944], [2.838, 4.144, 6.104], [7.627, 9.33, 5.246], [5.653, 1.527, 7.694], [5.11, 0.798, 9.031], [7.677, 0.293, 5.941], [6.146, 0.677, 6.374], [0.395, 4.68, 13.198], [7.996, 9.317, 10.552], [3.894, 6.296, 10.326], [5.54, 7.353, 12.038], [7.079, 5.138, 6.046], [9.378, 9.334, 14.898], [1.261, 4.443, 6.354], [2.371, 3.746, 10.233], [0.442, 7.311, 6.295], [4.012, 9.773, 10.954], [1.574, 8.473, 6.561], [0.241, 3.421, 5.553], [9.214, 2.897, 5.869], [8.936, 2.999, 12.634], [8.537, 1.519, 5.21], [8.112, 7.9, 5.876], [5.745, 7.101, 8.635], [7.882, 7.853, 7.497], [10.353, 6.924, 7.746], [10.314, 4.047, 10.521], [9.765, 0.18, 12.035], [0.432, 7.279, 9.263], [8.428, 0.321, 11.046], [8.511, 7.832, 10.865], [1.271, 6.055, 9.854], [7.291, 6.694, 8.486], [4.309, 4.074, 6.783], [3.832, 5.44, 12.822], [8.196, 8.412, 15.483], [3.362, 9.729, 8.292], [4.557, 2.524, 7.095], [8.149, 4.062, 5.485], [8.451, 0.153, 7.358], [8.473, 1.536, 8.227], [10.063, 7.765, 10.511], [3.765, 0.109, 9.594], [7.405, 5.312, 7.638], [1.416, 8.534, 9.162], [3.285, 7.091, 7.858], [7.002, 2.208, 8.297], [9.685, 7.836, 5.442], [3.29, 9.477, 12.399], [10.286, 3.647, 12.12], [7.887, 6.639, 9.96], [2.812, 2.644, 16.543], [7.274, 0.899, 11.956], [0.624, 0.775, 12.672], [2.624, 2.419, 11.119], [8.918, 1.187, 9.748], [1.039, 2.255, 11.919], [4.376, 4.826, 8.217], [4.769, 5.318, 14.147], [2.939, 7.864, 12.324], [3.753, 2.401, 12.226], [1.091, 4.489, 9.586], [0.984, 4.418, 7.974], [2.664, 1.235, 10.003], [1.825, 10.243, 12.419], [9.368, 2.627, 7.467], [0.479, 1.187, 14.217], [7.318, 6.586, 5.312], [1.026, 5.926, 5.716], [5.529, 4.662, 5.857], [3.675, 1.256, 17.772], [3.732, 6.389, 21.968], [6.219, 1.143, 23.727], [3.732, 9.888, 21.969], [6.154, 2.753, 19.608], [6.262, 6.389, 21.77], [1.015, 6.385, 21.791], [8.005, 6.082, 19.048], [6.218, 4.64, 23.724], [3.42, 1.135, 23.787], [6.81, 8.869, 14.675], [8.659, 8.137, 23.79], [0.974, 4.636, 23.747], [6.219, 8.146, 23.72], [8.989, 2.882, 21.975], [10.249, 6.608, 17.922], [5.908, 9.84, 19.629], [1.582, 7.039, 17.115], [4.868, 8.063, 20.061], [10.392, 4.438, 20.094], [5.388, 4.585, 20.174], [6.261, 9.896, 21.766], [2.271, 6.386, 23.37], [10.253, 8.334, 20.168], [3.653, 4.59, 17.293], [9.391, 4.778, 18.371], [10.106, 1.134, 22.27], [8.991, 1.433, 18.318], [7.512, 9.887, 23.355], [2.168, 1.047, 19.08], [1.016, 9.887, 21.789], [9.116, 4.461, 16.378], [2.783, 3.945, 18.998], [2.271, 2.885, 23.37], [9.863, 10.028, 18.179], [10.104, 4.634, 22.273], [8.791, 1.533, 16.361], [7.512, 6.387, 23.357], [2.271, 9.886, 23.371], [8.988, 9.885, 21.973], [7.268, 8.373, 19.639], [3.12, 0.144, 16.154], [6.264, 2.885, 21.767], [1.26, 2.939, 19.7], [6.34, 5.017, 13.659], [4.88, 1.184, 20.086], [7.512, 2.883, 23.356], [3.419, 8.136, 23.786], [4.85, 4.639, 22.251], [6.787, 7.096, 13.562], [6.032, 6.392, 19.491], [1.016, 2.88, 21.788], [3.734, 2.888, 21.971], [8.931, 7.991, 18.699], [0.886, 9.926, 19.625], [3.513, 6.743, 17.243], [4.849, 8.14, 22.249], [4.852, 1.138, 22.25], [5.022, 10.128, 17.849], [0.975, 8.138, 23.747], [8.658, 4.633, 23.788], [1.682, 5.075, 16.581], [10.105, 8.136, 22.272], [7.871, 3.301, 18.598], [7.31, 0.889, 19.283], [4.37, 4.26, 15.266], [0.976, 1.138, 23.747], [8.662, 1.133, 23.789], [10.308, 1.198, 20.107], [8.989, 6.386, 21.978], [3.418, 4.638, 23.785], [1.703, 8.875, 18.09], [4.089, 9.885, 13.715], [0.763, 10.123, 16.07], [5.016, 6.821, 14.716], [4.51, 8.755, 15.972], [6.316, 2.158, 14.526], [7.902, 8.503, 17.034], [1.283, 7.923, 15.399], [8.391, 6.882, 14.94], [5.604, 5.424, 17.744], [8.104, 0.746, 14.191], [0.044, 2.882, 18.042], [4.051, 1.702, 14.417], [0.492, 3.404, 15.599], [8.437, 7.404, 12.405], [10.414, 6.951, 13.72], [6.622, 2.948, 12.395], [5.152, 2.741, 17.803], [6.907, 3.68, 16.146]]}, "structure_after_r2SCAN": {"cell_angstrom": [10.5, 10.5, 29.0], "elements": "Si Si Si O O Si O Si O O O O O Si O Si O Si O O O Si O O Si O O O O O Si Si Si O Si Si O Si O O O O Si O Si O O O O O Si Si O O O Si Si O O O Si O O Si O O O O O O O O Hf O O O Hf O O O O O O O O O O O Hf Hf O O O O Hf O Hf Hf Hf Hf Hf O O O O Hf O Hf O Hf Hf O O O O Hf O O Hf O Hf Hf Hf O O Hf Hf O Hf Hf O O O O Hf O O O O O O O O O O La O La O O O O O Ca O Ca La O Ca Ca O La", "tags": "100000100111101010100010000011111100110000011010001111111110111101101000122212212212222111111221112121211212122211211122211221112212212111221221111111111111111111", "positions_angstrom": [[3.991, 6.668, 11.814], [4.351, 6.326, 8.793], [2.448, 8.462, 7.944], [2.838, 4.144, 6.104], [7.627, 9.33, 5.246], [5.653, 1.527, 7.694], [5.111, 0.799, 9.028], [7.677, 0.293, 5.941], [6.146, 0.677, 6.374], [0.299, 4.546, 13.096], [7.922, 9.25, 10.453], [3.821, 6.236, 10.286], [5.499, 7.215, 11.966], [7.079, 5.138, 6.046], [9.32, 9.121, 14.758], [1.261, 4.443, 6.354], [2.305, 3.714, 10.252], [0.442, 7.311, 6.295], [4.011, 9.738, 10.921], [1.574, 8.473, 6.561], [0.241, 3.421, 5.553], [9.214, 2.897, 5.869], [8.85, 2.848, 12.531], [8.537, 1.519, 5.21], [8.112, 7.9, 5.876], [5.745, 7.101, 8.635], [7.882, 7.853, 7.497], [10.353, 6.924, 7.746], [10.225, 3.938, 10.435], [9.687, 0.057, 11.98], [0.414, 7.271, 9.275], [8.365, 0.238, 10.985], [8.48, 7.799, 10.835], [1.16, 6.01, 9.914], [7.291, 6.694, 8.486], [4.309, 4.074, 6.783], [3.72, 5.341, 12.747], [8.124, 8.228, 15.363], [3.362, 9.729, 8.292], [4.557, 2.524, 7.095], [8.149, 4.062, 5.485], [8.451, 0.153, 7.358], [8.473, 1.536, 8.227], [10.035, 7.815, 10.49], [3.766, 0.102, 9.586], [7.405, 5.312, 7.638], [1.44, 8.492, 9.177], [3.285, 7.091, 7.858], [7.002, 2.208, 8.297], [9.685, 7.836, 5.442], [3.237, 9.4, 12.326], [10.188, 3.515, 12.027], [7.921, 6.57, 9.932], [2.704, 2.413, 16.403], [7.18, 0.763, 11.88], [0.561, 0.652, 12.58], [2.546, 2.36, 11.095], [8.903, 1.145, 9.735], [0.95, 2.139, 11.829], [4.376, 4.826, 8.217], [4.677, 5.136, 14.047], [2.898, 7.792, 12.257], [3.665, 2.313, 12.207], [1.031, 4.45, 9.588], [0.984, 4.418, 7.974], [2.64, 1.209, 9.95], [1.762, 10.138, 12.274], [9.368, 2.627, 7.467], [0.462, 1.038, 14.129], [7.318, 6.586, 5.312], [1.026, 5.926, 5.716], [5.529, 4.662, 5.857], [3.556, 1.044, 17.687], [3.568, 6.148, 21.812], [6.056, 0.902, 23.572], [3.568, 9.648, 21.814], [6.022, 2.526, 19.469], [6.098, 6.149, 21.615], [0.851, 6.144, 21.636], [7.871, 5.852, 18.902], [6.055, 4.4, 23.569], [3.256, 0.894, 23.632], [6.738, 8.678, 14.555], [8.495, 7.896, 23.635], [0.81, 4.395, 23.592], [6.056, 7.905, 23.565], [8.825, 2.641, 21.82], [10.138, 6.37, 17.788], [5.788, 9.607, 19.49], [1.485, 6.822, 17.023], [4.726, 7.836, 19.897], [10.256, 4.2, 19.944], [5.234, 4.35, 20.012], [6.097, 9.655, 21.611], [2.107, 6.146, 23.215], [10.099, 8.108, 20.022], [3.541, 4.36, 17.17], [9.256, 4.552, 18.239], [9.943, 0.893, 22.115], [8.855, 1.202, 18.177], [7.348, 9.646, 23.2], [2.006, 0.808, 18.933], [0.852, 9.646, 21.634], [8.992, 4.249, 16.245], [2.654, 3.661, 18.847], [2.107, 2.644, 23.215], [9.759, 9.814, 18.029], [9.94, 4.393, 22.118], [8.681, 1.306, 16.219], [7.348, 6.146, 23.202], [2.107, 9.646, 23.216], [8.825, 9.644, 21.818], [7.134, 8.139, 19.494], [2.98, -0.071, 16.08], [6.1, 2.644, 21.612], [1.107, 2.695, 19.56], [6.233, 4.819, 13.528], [4.724, 0.957, 19.918], [7.348, 2.643, 23.201], [3.255, 7.896, 23.631], [4.686, 4.398, 22.096], [6.734, 6.887, 13.487], [5.896, 6.165, 19.35], [0.852, 2.64, 21.633], [3.571, 2.647, 21.816], [8.8, 7.738, 18.563], [0.741, 9.694, 19.495], [3.416, 6.528, 17.171], [4.686, 7.899, 22.094], [4.688, 0.898, 22.095], [4.924, 9.929, 17.701], [0.811, 7.897, 23.592], [8.494, 4.393, 23.633], [1.607, 4.867, 16.43], [9.941, 7.896, 22.117], [7.747, 3.072, 18.477], [7.174, 0.662, 19.145], [4.262, 4.059, 15.14], [0.812, 0.897, 23.592], [8.498, 0.892, 23.634], [10.148, 0.972, 19.96], [8.825, 6.145, 21.823], [3.254, 4.397, 23.63], [1.591, 8.637, 17.991], [4.002, 9.788, 13.659], [0.665, 9.934, 15.988], [4.97, 6.617, 14.644], [4.356, 8.55, 15.881], [6.206, 1.965, 14.424], [7.809, 8.331, 16.906], [1.263, 7.735, 15.312], [8.327, 6.686, 14.845], [5.504, 5.191, 17.586], [7.962, 0.527, 14.114], [-0.083, 2.647, 17.89], [3.921, 1.554, 14.394], [0.377, 3.206, 15.473], [8.376, 7.338, 12.355], [10.367, 6.817, 13.648], [6.473, 2.768, 12.325], [5.037, 2.52, 17.659], [6.792, 3.472, 16.037]]}, "run_times": ["melt and quench of 2 cells with the learned potential PET-MAD, 64 runs (162 atoms): 2,109 to 5,651 s each on 4 vCPUs (AMD EPYC, Intel Xeon).", "r²SCAN relaxation, 128 runs (162 atoms): 99 to 1,797 s each on 16 vCPUs (AMD EPYC, Intel Xeon).", "HSE06 single point, 4 runs (162 atoms): 420 to 709 s each on 16 vCPUs (AMD EPYC)."]}